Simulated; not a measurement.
{"series": "on amorphous SiO₂ with 4.1 OH per nm²: a precursor of Si binds at O–H and loses NMe₂ as HNMe₂", "what_changes": "the rest of the precursor", "about": "These values are gathered from the members' own records, and the series may have further members that aren't given here. A pair of members is compared in the methods that have both. The methods disagree on it if two put it in opposite orders, each by more than any stated margin, and it's otherwise too close to tell if one is within that margin. Signs are counted likewise. A percentage is null where the mean size is within the margin. Agreement between methods doesn't show that they're right.", "quantities": [{"quantity": "the adsorption energy, in eV", "methods_and_checks": [{"for": ["SiH(NMe₂)₃", "SiMe₂(NMe₂)₂"], "about": "Plane-wave PAW DFT on slabs in the DFT code, with no zero-point terms. A learned potential proposed the structures, r²SCAN+rVV10 converged them, and any other method is a single point on those. This sort of step missed our check against measurements. Against 4 measured apparent activation energies, of silanes with silica's OH and of water with Al–CH₃, with zero-point terms added, r²SCAN+rVV10 was off by 0.27 eV on average (31% of their mean size), and too low in 2. On the same structures the error was 0.26 eV (30%) in HSE06-D3(BJ), 0.28 eV (33%) in rev-vdW-DF2, 0.48 eV (56%) in RPBE. Of 5 differences over 0.3 eV between those cases, r²SCAN+rVV10 had the right sign in 3, and was off by 0.45 eV (55%) on average. One reference was measured in supercritical CO₂, and one is our slope through two measured rates. No barrier of a metal precursor, or on a nitride, was checked. As a rough test of energies, one molecule's ligand exchanges in r²SCAN+rVV10 released this share of a whole cycle's measured heat, which includes the film's condensation: 72% for Al₂O₃. RPBE has no dispersion term, so can put a state that dispersion binds, as it does a large adsorbed molecule, far too high. The methods' agreement is therefore also counted without it."}, {"for": ["SiH₃(NMe₂)", "SiMe₃(NMe₂)"], "about": "Plane-wave PAW DFT on slabs in the DFT code, with no zero-point terms. A learned potential proposed the structures, r²SCAN+rVV10 converged them, and any other method is a single point on those. This sort of step missed our check against measurements. Against 4 measured apparent activation energies, of silanes with silica's OH and of water with Al–CH₃, with zero-point terms added, r²SCAN+rVV10 was off by 0.27 eV on average (31% of their mean size), and too low in 2. On the same structures the error was 0.26 eV (30%) in HSE06-D3(BJ), 0.28 eV (33%) in rev-vdW-DF2, 0.48 eV (56%) in RPBE. Of 5 differences over 0.3 eV between those cases, r²SCAN+rVV10 had the right sign in 3, and was off by 0.45 eV (55%) on average. One reference was measured in supercritical CO₂, and one is our slope through two measured rates. No barrier of a metal precursor, or on a nitride, was checked. As a rough test of energies, one molecule's ligand exchanges in r²SCAN+rVV10 released this share of a whole cycle's measured heat, which includes the film's condensation: 72% for Al₂O₃. RPBE has no dispersion term, so can put a state that dispersion binds, as it does a large adsorbed molecule, far too high. The methods' agreement is therefore also counted without it. A value “on a cluster” is a hybrid's on the slab, corrected to the named method on a cluster that is cut from it, and so isn't independent of that hybrid's."}], "members": [{"member": "SiH(NMe₂)₃", "note": "Its own record lists a doubt. Its path starts with one bond already parted, for which no saddle was located. It lies at whichever site of one amorphous patch its own search chose, so a difference from another member can be that of their sites.", "r²SCAN+rVV10": -1.26, "HSE06-D3(BJ)": -1.34, "rev-vdW-DF2": -1.2, "RPBE": 0.16, "ωB97M-V": -1.24}, {"member": "SiH₃(NMe₂)", "note": "Its own record lists a doubt. It lies at whichever site of one amorphous patch its own search chose, so a difference from another member can be that of their sites.", "r²SCAN+rVV10": -0.94, "CCSD(T) on a cluster": -0.93, "HSE06-D3(BJ)": -1.02, "rev-vdW-DF2": -0.96, "RPBE": -0.13, "ωB97M-V": -0.9}, {"member": "SiMe₂(NMe₂)₂", "note": "Its own record lists a doubt. Its path starts with one bond already parted, for which no saddle was located. Its largest rise ends at a product far above its lowest. It lies at whichever site of one amorphous patch its own search chose, so a difference from another member can be that of their sites.", "r²SCAN+rVV10": -1.3, "HSE06-D3(BJ)": -1.28, "rev-vdW-DF2": -1.23, "RPBE": -0.18, "ωB97M-V": -1.21}, {"member": "SiMe₃(NMe₂)", "note": "Its own record lists a doubt. Its path starts with one bond already parted, for which no saddle was located. Its barrier is out of a deeper well, in which a bond has already changed. It lies at whichever site of one amorphous patch its own search chose, so a difference from another member can be that of their sites.", "r²SCAN+rVV10": -1.01, "CCSD(T) on a cluster": -0.96, "HSE06-D3(BJ)": -1.05, "rev-vdW-DF2": -0.97, "RPBE": -0.21, "ωB97M-V": -0.95}], "agreement": {"margin": 0.03, "all methods but RPBE and CCSD(T) on a cluster": {"on_each_member's_sign": {"agree": 4, "disagree": 0}, "on_each_pair's_order": {"agree": 4, "disagree": 1, "too_close_to_tell": 1}}, "all methods": {"on_each_member's_sign": {"agree": 3, "disagree": 1}, "on_each_pair's_order": {"agree": 1, "disagree": 3, "too_close_to_tell": 2}}, "HSE06-D3(BJ) against r²SCAN+rVV10": {"on_each_member's_sign": {"agree": 4, "disagree": 0}, "on_each_pair's_order": {"agree": 4, "disagree": 1, "too_close_to_tell": 1}, "mean_difference": -0.045, "mean_absolute_difference_as_percent_of_the_mean_size": 4.9, "mean_absolute_difference_in_changes_between_members_as_percent_of_their_mean_size": 25.6}, "rev-vdW-DF2 against r²SCAN+rVV10": {"on_each_member's_sign": {"agree": 4, "disagree": 0}, "on_each_pair's_order": {"agree": 4, "disagree": 0, "too_close_to_tell": 2}, "mean_difference": 0.0375, "mean_absolute_difference_as_percent_of_the_mean_size": 4.2, "mean_absolute_difference_in_changes_between_members_as_percent_of_their_mean_size": 21.8}, "ωB97M-V against r²SCAN+rVV10": {"on_each_member's_sign": {"agree": 4, "disagree": 0}, "on_each_pair's_order": {"agree": 5, "disagree": 0, "too_close_to_tell": 1}, "mean_difference": 0.0525, "mean_absolute_difference_as_percent_of_the_mean_size": 4.7, "mean_absolute_difference_in_changes_between_members_as_percent_of_their_mean_size": 17.3}, "RPBE against r²SCAN+rVV10": {"on_each_member's_sign": {"agree": 3, "disagree": 1}, "on_each_pair's_order": {"agree": 3, "disagree": 2, "too_close_to_tell": 1}, "mean_difference": 1.04, "mean_absolute_difference_as_percent_of_the_mean_size": 92.0, "mean_absolute_difference_in_changes_between_members_as_percent_of_their_mean_size": 163.2}, "CCSD(T) on a cluster against r²SCAN+rVV10": {"on_each_member's_sign": {"agree": 2, "disagree": 0}, "on_each_pair's_order": {"agree": 0, "disagree": 0, "too_close_to_tell": 1}, "mean_difference": 0.03, "mean_absolute_difference_as_percent_of_the_mean_size": 3.1, "mean_absolute_difference_in_changes_between_members_as_percent_of_their_mean_size": 57.1}}}, {"quantity": "the reaction energy, in eV", "methods_and_checks": [{"for": ["SiH(NMe₂)₃", "SiMe₂(NMe₂)₂"], "about": "Plane-wave PAW DFT on slabs in the DFT code, with no zero-point terms. A learned potential proposed the structures, r²SCAN+rVV10 converged them, and any other method is a single point on those. This sort of step missed our check against measurements. Against 4 measured apparent activation energies, of silanes with silica's OH and of water with Al–CH₃, with zero-point terms added, r²SCAN+rVV10 was off by 0.27 eV on average (31% of their mean size), and too low in 2. On the same structures the error was 0.26 eV (30%) in HSE06-D3(BJ), 0.28 eV (33%) in rev-vdW-DF2, 0.48 eV (56%) in RPBE. Of 5 differences over 0.3 eV between those cases, r²SCAN+rVV10 had the right sign in 3, and was off by 0.45 eV (55%) on average. One reference was measured in supercritical CO₂, and one is our slope through two measured rates. No barrier of a metal precursor, or on a nitride, was checked. As a rough test of energies, one molecule's ligand exchanges in r²SCAN+rVV10 released this share of a whole cycle's measured heat, which includes the film's condensation: 72% for Al₂O₃. RPBE has no dispersion term, so can put a state that dispersion binds, as it does a large adsorbed molecule, far too high. The methods' agreement is therefore also counted without it."}, {"for": ["SiH₃(NMe₂)", "SiMe₃(NMe₂)"], "about": "Plane-wave PAW DFT on slabs in the DFT code, with no zero-point terms. A learned potential proposed the structures, r²SCAN+rVV10 converged them, and any other method is a single point on those. This sort of step missed our check against measurements. Against 4 measured apparent activation energies, of silanes with silica's OH and of water with Al–CH₃, with zero-point terms added, r²SCAN+rVV10 was off by 0.27 eV on average (31% of their mean size), and too low in 2. On the same structures the error was 0.26 eV (30%) in HSE06-D3(BJ), 0.28 eV (33%) in rev-vdW-DF2, 0.48 eV (56%) in RPBE. Of 5 differences over 0.3 eV between those cases, r²SCAN+rVV10 had the right sign in 3, and was off by 0.45 eV (55%) on average. One reference was measured in supercritical CO₂, and one is our slope through two measured rates. No barrier of a metal precursor, or on a nitride, was checked. As a rough test of energies, one molecule's ligand exchanges in r²SCAN+rVV10 released this share of a whole cycle's measured heat, which includes the film's condensation: 72% for Al₂O₃. RPBE has no dispersion term, so can put a state that dispersion binds, as it does a large adsorbed molecule, far too high. The methods' agreement is therefore also counted without it. A value “on a cluster” is a hybrid's on the slab, corrected to the named method on a cluster that is cut from it, and so isn't independent of that hybrid's."}], "members": [{"member": "SiH(NMe₂)₃", "note": "Its own record lists a doubt. It lies at whichever site of one amorphous patch its own search chose, so a difference from another member can be that of their sites.", "r²SCAN+rVV10": -1.4, "HSE06-D3(BJ)": -1.47, "rev-vdW-DF2": -1.33, "RPBE": -0.75, "ωB97M-V": -1.36}, {"member": "SiH₃(NMe₂)", "note": "Its own record lists a doubt. It lies at whichever site of one amorphous patch its own search chose, so a difference from another member can be that of their sites.", "r²SCAN+rVV10": -0.72, "HSE06-D3(BJ)": -0.78, "rev-vdW-DF2": -0.69, "RPBE": -0.52, "ωB97M-V": -0.73}, {"member": "SiMe₂(NMe₂)₂", "note": "Its own record lists a doubt. Its largest rise ends at a product far above its lowest. It lies at whichever site of one amorphous patch its own search chose, so a difference from another member can be that of their sites.", "r²SCAN+rVV10": -1.47, "HSE06-D3(BJ)": -1.49, "rev-vdW-DF2": -1.4, "RPBE": -0.87, "ωB97M-V": -1.41}, {"member": "SiMe₃(NMe₂)", "note": "Its own record lists a doubt. In RPBE another of its products lies lower. Its barrier is out of a deeper well, in which a bond has already changed. It lies at whichever site of one amorphous patch its own search chose, so a difference from another member can be that of their sites.", "r²SCAN+rVV10": -1.06, "HSE06-D3(BJ)": -1.11, "rev-vdW-DF2": -0.96, "RPBE": -0.61, "ωB97M-V": -1.06}], "agreement": {"margin": 0.03, "all methods but RPBE": {"on_each_member's_sign": {"agree": 4, "disagree": 0}, "on_each_pair's_order": {"agree": 5, "disagree": 0, "too_close_to_tell": 1}}, "all methods": {"on_each_member's_sign": {"agree": 4, "disagree": 0}, "on_each_pair's_order": {"agree": 5, "disagree": 0, "too_close_to_tell": 1}}, "HSE06-D3(BJ) against r²SCAN+rVV10": {"on_each_member's_sign": {"agree": 4, "disagree": 0}, "on_each_pair's_order": {"agree": 5, "disagree": 0, "too_close_to_tell": 1}, "mean_difference": -0.05, "mean_absolute_difference_as_percent_of_the_mean_size": 4.3, "mean_absolute_difference_in_changes_between_members_as_percent_of_their_mean_size": 6.2}, "rev-vdW-DF2 against r²SCAN+rVV10": {"on_each_member's_sign": {"agree": 4, "disagree": 0}, "on_each_pair's_order": {"agree": 6, "disagree": 0}, "mean_difference": 0.0675, "mean_absolute_difference_as_percent_of_the_mean_size": 5.8, "mean_absolute_difference_in_changes_between_members_as_percent_of_their_mean_size": 8.1}, "ωB97M-V against r²SCAN+rVV10": {"on_each_member's_sign": {"agree": 4, "disagree": 0}, "on_each_pair's_order": {"agree": 6, "disagree": 0}, "mean_difference": 0.0225, "mean_absolute_difference_as_percent_of_the_mean_size": 2.4, "mean_absolute_difference_in_changes_between_members_as_percent_of_their_mean_size": 9.7}, "RPBE against r²SCAN+rVV10": {"on_each_member's_sign": {"agree": 4, "disagree": 0}, "on_each_pair's_order": {"agree": 6, "disagree": 0}, "mean_difference": 0.475, "mean_absolute_difference_as_percent_of_the_mean_size": 40.9, "mean_absolute_difference_in_changes_between_members_as_percent_of_their_mean_size": 57.9}}}]}